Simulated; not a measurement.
{"formula": "VRu3Si2", "space_group": "P4/mmm", "property": "Bader charges", "method": {"name": "r²SCAN, with Bader's analysis of the density", "program": "our DFT code", "known_error": "In our tests on over 100 crystals, our DFT code's and VASP's mean charges of an element differed by 0.01 e in the median, and by about 0.3 e at most, in perchlorates, where our DFT code's match a calculation with all the electrons."}, "notes": ["Sites are numbered by element in the order of the structure's list, and are given only where an element's atoms differ by 0.05 e or more.", "A Bader charge is not an oxidation state: in a salt it's usually smaller, and in an alloy it also counts how the atoms share the space.", "Our own script averages the atoms' charges, and gives any maximum of the density on a bond between two like atoms of a non-metal or metalloid to those atoms.", "Electrons between the atoms, as in an electride, count as an atom's unless the density has a maximum there.", "The remaining notes are on the crystal's structure and ground state.", "r²SCAN can give a metal moments that are too large, or that the real one lacks, and can choose the wrong order."], "caution": "The crystal's structure or ground state is in some doubt; see the notes after the results.", "values": {"mean_charges_e": {"V": 1.11, "Ru": -0.87, "Si": 0.76}, "charges_of_unlike_sites_e": {"Ru1": -0.74, "Ru2": -0.94}, "mean_basin_volumes_Å3": {"V": 9.3, "Ru": 15.8, "Si": 9.7}}, "structure": {"cell": {"a": 2.921, "c": 8.937}, "sites": [["V", "1a", 0, 0, 0], ["Ru", "1d", 0.5, 0.5, 0.5], ["Ru", "2h", 0.5, 0.5, 0.1785], ["Si", "2g", 0, 0, 0.335]], "relaxed_in": "r²SCAN", "starting_structure": "a calculated one from the Alexandria database"}, "ground_state": {"method": "r²SCAN", "program": "our DFT code", "energy_above_hull_meV_per_atom": 63, "magnetic_order": "ferromagnetic", "kind_of_order_is_decided_in_this_method": false}, "notes_on_the_results": {"notes": ["The remaining notes are on the crystal's structure and ground state.", "The magnetic order is undecided, since the lowest states are too close to rank with confidence."]}, "run_times": {"this_property": ["Our DFT code, r²SCAN single point with Bader charges (6 atoms, 1,152 k-points, spin-polarised): 65 s on 4 vCPUs (AMD EPYC)."]}}